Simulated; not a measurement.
{"material": "amorphous SiO₂/largely crystalline HfO₂ with an oxide layer of 75% Po and 25% In", "family": "dipole layers between amorphous silica and largely crystalline hafnia", "design": {"dopant": "Po", "codopant": "In", "share": 25}, "added_cations_1e14_per_cm2": {"In": 1.81, "Po": 5.44}, "method": "Learned potentials made this structure. NEP89 quenched the two films, and PET-MAD relaxed them, and then, with every mass set to 25 u, melted the middle of the stack at 5000 K, held it at 3200 K for 4.5 ps, cooled it to 1400 K in 9 ps and then to 100 K, and relaxed it. r²SCAN at 500 eV (PAW, Γ point, dipole correction) then relaxed it for up to 12 steps, towards 0.12 eV/Å. Atoms tagged 0 stayed where the potentials put them, and those tagged 2 moved as one body. The undoped stacks' and crystalline oxides' values were calculated beforehand in the DFT code, with the same PAW files. A threshold shift is the vacuum step of a blank, which is the same stack with a layer of HfO₂, less this stack's.", "check_against_measurements": "This method missed its check: for six elements, differences between mean shifts were 0.32 V off, where 0.25 was allowed and predicting no change gives 0.44. That supports a large change's direction, and not its size. The other quantities are unchecked. No measured shift was compared for In. No measured shift was compared for Po.", "limits": "There is no silicon channel, gate metal or fixed charge, and the layer was put at the interface by hand. The potentials have no explicit long-range electrostatics. PET-MAD's energies favour large dipoles more than r²SCAN's do, so it probably exaggerates differences between layers. The slab's free faces can set its gap. The melt's height is fixed by an assumed volume for each oxide, which the added thickness mostly repeats.", "note": "This is one small glass. Its step scatters from glass to glass by 0.6 to 1.2 V, depending on the layer, so only the mean of many is a prediction. A state's shares are as the DFT code divides it among the atoms, and another division would give other shares.", "zero_of_the_shifts": "The blank only adds HfO₂ to HfO₂, which should shift nothing, yet its vacuum step lies 0.26 ± 0.05 V from that of the stack with no layer, for an unknown cause. So the zero of these shifts is unsure by about that much, and those from the blank were mostly more negative than the measured ones.", "threshold_shift_of_all_cells_V": {"mean": -0.716, "standard_error": 0.068, "cells": 125, "mean_from_the_stack_with_no_layer": -0.455}, "r2SCAN": {"vacuum_step_hafnia_less_silica_eV": -0.648, "slab_gap_eV": 3.216, "highest_filled_state_shares": {"O": 0.93, "Si": 0.0, "Hf": 0.07, "Po": 0.0, "In": 0.0}, "lowest_empty_state_shares": {"O": 0.5, "Si": 0.01, "Hf": 0.06, "Po": 0.43, "In": 0.0}, "threshold_shift_V": 0.194, "largest_force_left_eV_per_angstrom": 0.118, "dopants": {"In": {"effective_coordination_number": 4.91, "oxygen_bond_angstrom": 2.106, "share_of_its_oxygens_on_Si": 0.22, "share_of_its_oxygens_on_Hf": 0.67}, "Po": {"effective_coordination_number": 3.88, "oxygen_bond_angstrom": 2.103, "share_of_its_oxygens_on_Si": 0.29, "share_of_its_oxygens_on_Hf": 0.62}}, "Si_O_Si_bridges": 43, "oxygens_on_one_Si": 10, "O_O_bonds": 0}, "structure_from_the_learned_potentials": {"cell_angstrom": [10.5, 10.5, 30.0], "elements": "O O Si Si Si O O O Si O O Si O O Si O Si O Si Si O O O O O Si O Si O O O O Si O Si Si O O Si O O O O Si O O O O O O Si O O Si O O O O O O Si O Si O Si Si O O O Si Si O O O O O O O Hf O O Hf O Hf O Hf Hf O Hf O Hf Hf O O Hf O O O Hf O O O O O O Hf O O Hf O O Hf O O Hf O Hf O Hf O Hf Hf Hf O Hf O Hf O O O Hf O O O O O O O O O Hf O O Hf Po In Po Po O O O O O O O In O O Po O O O O O O Po Po", "tags": "11100011100110011011101000011110000000100010011110101111001111101011100022111121112122111221121122212221122111211111211112212211121212112211111211111111111111111111111", "positions_angstrom": [[5.176, 9.079, 10.724], [9.681, 1.216, 10.418], [0.152, 5.584, 10.94], [5.177, 0.056, 7.051], [10.236, 8.836, 7.437], [8.065, 0.122, 8.75], [1.505, 2.402, 10.342], [1.634, 10.418, 10.906], [4.602, 0.621, 13.584], [1.141, 4.42, 7.83], [4.697, 5.555, 5.87], [1.133, 2.548, 13.686], [6.266, 1.112, 10.863], [2.021, 5.082, 5.466], [1.091, 3.98, 6.264], [2.234, 6.73, 14.375], [1.924, 10.224, 12.512], [6.965, 6.523, 7.014], [9.196, 10.235, 9.84], [4.844, 4.869, 9.685], [1.037, 6.176, 9.674], [5.476, 10.496, 8.614], [8.001, 7.017, 9.326], [4.266, 1.364, 6.652], [8.49, 2.088, 7.021], [3.159, 6.142, 5.996], [2.283, 10.496, 5.68], [5.196, 0.095, 10.168], [1.066, 5.474, 12.242], [10.033, 4.1, 10.485], [5.105, 6.377, 10.205], [9.384, 10.019, 6.641], [2.674, 8.983, 6.194], [4.204, 9.258, 6.771], [2.622, 1.268, 6.664], [8.585, 3.684, 6.677], [8.774, 4.814, 7.858], [2.877, 6.382, 7.583], [2.272, 1.05, 9.873], [6.706, 0.15, 6.444], [2.934, 7.616, 5.312], [1.292, 8.655, 7.026], [10.439, 2.676, 12.534], [8.154, 0.487, 7.172], [1.854, 2.555, 6.086], [8.61, 9.191, 10.936], [3.227, 4.696, 9.514], [7.812, 8.878, 20.937], [5.339, 3.703, 10.728], [9.471, 7.399, 7.244], [5.926, 2.495, 11.669], [7.084, 4.106, 6.086], [9.492, 6.645, 11.338], [10.479, 2.584, 10.895], [5.973, 10.204, 13.736], [4.329, 7.302, 12.531], [10.009, 3.853, 5.831], [5.543, 4.683, 8.234], [10.106, 7.293, 14.625], [6.94, 7.392, 11.718], [8.281, 7.578, 10.83], [4.888, 2.029, 12.83], [1.085, 7.928, 14.297], [2.164, 1.002, 8.224], [5.354, 7.556, 11.335], [2.068, 5.464, 8.646], [1.685, 4.835, 17.291], [3.827, 0.985, 10.258], [7.281, 3.057, 12.369], [8.352, 6.4, 7.876], [6.032, 5.204, 6.76], [10.206, 9.215, 9.017], [9.443, 3.298, 23.043], [1.937, 10.159, 22.424], [5.473, 9.222, 20.036], [8.279, 10.372, 15.105], [1.428, 0.926, 13.527], [9.43, 1.86, 17.107], [3.38, 8.559, 22.873], [10.123, 10.474, 19.014], [7.706, 4.446, 20.977], [8.751, 1.614, 19.154], [10.022, 8.643, 24.688], [5.914, 3.628, 21.716], [1.968, 1.564, 24.349], [3.149, 1.523, 22.686], [3.732, 1.722, 19.329], [5.088, 5.669, 21.817], [8.919, 8.557, 19.297], [4.197, 3.341, 22.839], [8.755, 1.38, 22.839], [0.898, 0.019, 20.625], [4.821, 6.625, 19.177], [6.879, 4.715, 23.584], [6.107, 10.45, 21.66], [6.773, 5.436, 16.462], [9.834, 6.993, 22.802], [7.281, 7.706, 24.614], [6.005, 6.579, 23.663], [2.912, 8.123, 20.952], [9.948, 10.134, 22.548], [1.573, 3.515, 22.55], [2.049, 8.611, 24.503], [6.872, 2.149, 22.636], [0.347, 2.927, 15.067], [0.694, 6.885, 24.263], [1.791, 6.774, 22.564], [10.102, 1.738, 20.908], [6.145, 7.346, 20.634], [7.599, 3.391, 18.52], [1.96, 4.99, 24.572], [0.97, 3.425, 20.558], [7.704, 6.814, 19.328], [1.722, 1.317, 16.975], [0.731, 2.951, 17.08], [2.399, 5.076, 20.727], [8.788, 5.202, 22.804], [4.187, 0.839, 15.123], [8.736, 5.01, 19.337], [10.245, 6.584, 19.044], [1.212, 6.88, 20.595], [3.092, 5.135, 22.864], [0.58, 3.347, 24.244], [2.606, 10.426, 19.307], [8.45, 8.502, 23.209], [9.964, 1.382, 24.531], [3.532, 5.051, 18.935], [10.197, 5.091, 20.998], [8.01, 10.257, 17.952], [7.448, 10.296, 23.207], [6.075, 3.322, 17.227], [9.984, 5.173, 24.584], [10.153, 3.421, 18.943], [5.465, 8.35, 22.426], [7.487, 6.809, 22.212], [6.739, 2.667, 15.487], [4.01, 6.726, 23.924], [4.376, 10.483, 23.111], [8.349, 4.988, 14.229], [5.029, 1.745, 17.832], [8.443, 6.493, 15.538], [4.768, 1.438, 21.025], [4.785, 3.721, 19.804], [0.756, 10.232, 24.137], [0.706, 6.626, 17.177], [2.81, 10.301, 16.209], [5.01, 6.363, 16.018], [6.347, 9.902, 15.745], [2.436, 3.453, 13.562], [4.191, 8.99, 16.995], [1.201, 8.833, 12.944], [9.219, 8.12, 17.165], [2.153, 1.733, 20.94], [4.669, 5.229, 14.433], [1.396, 8.915, 15.572], [3.745, 8.612, 19.005], [6.776, 7.855, 15.43], [2.289, 3.151, 18.92], [8.283, 2.994, 14.169], [4.454, 4.582, 17.168], [7.533, 0.988, 20.517], [0.158, 8.587, 20.477], [9.444, 5.392, 16.925], [2.257, 6.952, 18.751], [3.521, 10.216, 12.781], [9.669, 10.271, 16.618], [3.088, 5.463, 12.943]]}, "structure_after_r2SCAN": {"cell_angstrom": [10.5, 10.5, 30.0], "elements": "O O Si Si Si O O O Si O O Si O O Si O Si O Si Si O O O O O Si O Si O O O O Si O Si Si O O Si O O O O Si O O O O O O Si O O Si O O O O O O Si O Si O Si Si O O O Si Si O O O O O O O Hf O O Hf O Hf O Hf Hf O Hf O Hf Hf O O Hf O O O Hf O O O O O O Hf O O Hf O O Hf O O Hf O Hf O Hf O Hf Hf Hf O Hf O Hf O O O Hf O O O O O O O O O Hf O O Hf Po In Po Po O O O O O O O In O O Po O O O O O O Po Po", "tags": "11100011100110011011101000011110000000100010011110101111001111101011100022111121112122111221121122212221122111211111211112212211121212112211111211111111111111111111111", "positions_angstrom": [[5.191, 9.066, 10.714], [9.702, 1.21, 10.383], [0.187, 5.601, 10.919], [5.177, 0.056, 7.051], [10.236, 8.836, 7.437], [8.065, 0.122, 8.75], [1.533, 2.364, 10.344], [1.666, 10.344, 10.869], [4.642, 0.536, 13.589], [1.141, 4.42, 7.83], [4.697, 5.555, 5.87], [1.18, 2.451, 13.586], [6.284, 1.107, 10.834], [2.021, 5.082, 5.466], [1.091, 3.98, 6.264], [2.353, 6.563, 14.374], [1.969, 10.127, 12.469], [6.965, 6.523, 7.014], [9.196, 10.227, 9.833], [4.847, 4.856, 9.682], [1.026, 6.208, 9.634], [5.476, 10.496, 8.614], [8.011, 7.011, 9.332], [4.266, 1.364, 6.652], [8.49, 2.088, 7.021], [3.159, 6.142, 5.996], [2.283, 10.496, 5.68], [5.205, 0.085, 10.164], [1.179, 5.511, 12.164], [10.082, 4.108, 10.464], [5.138, 6.361, 10.178], [9.384, 10.019, 6.641], [2.674, 8.983, 6.194], [4.204, 9.258, 6.771], [2.622, 1.268, 6.664], [8.585, 3.684, 6.677], [8.774, 4.814, 7.858], [2.877, 6.382, 7.583], [2.288, 1.011, 9.865], [6.706, 0.15, 6.444], [2.934, 7.616, 5.312], [1.292, 8.655, 7.026], [10.452, 2.642, 12.483], [8.154, 0.487, 7.172], [1.854, 2.555, 6.086], [8.616, 9.183, 10.934], [3.221, 4.713, 9.538], [8.056, 8.598, 20.79], [5.31, 3.693, 10.754], [9.471, 7.399, 7.244], [5.94, 2.472, 11.665], [7.084, 4.106, 6.086], [9.508, 6.632, 11.346], [10.501, 2.58, 10.848], [5.992, 10.08, 13.716], [4.285, 7.252, 12.455], [10.009, 3.853, 5.831], [5.543, 4.683, 8.234], [10.254, 7.119, 14.587], [6.943, 7.378, 11.718], [8.291, 7.564, 10.835], [4.956, 1.95, 12.852], [1.214, 7.774, 14.255], [2.164, 1.002, 8.224], [5.361, 7.54, 11.309], [2.068, 5.464, 8.646], [1.852, 4.571, 17.097], [3.837, 0.971, 10.268], [7.305, 3.038, 12.335], [8.352, 6.4, 7.876], [6.032, 5.204, 6.76], [10.206, 9.215, 9.017], [9.704, 2.996, 22.874], [2.199, 9.857, 22.255], [5.73, 8.916, 19.866], [8.382, 10.14, 15.015], [1.397, 0.818, 13.442], [9.548, 1.598, 16.947], [3.641, 8.257, 22.703], [10.375, 10.199, 18.839], [7.976, 4.133, 20.825], [8.959, 1.339, 19.018], [10.283, 8.34, 24.518], [6.21, 3.323, 21.607], [2.229, 1.262, 24.18], [3.41, 1.22, 22.517], [3.987, 1.453, 19.188], [5.347, 5.373, 21.64], [9.144, 8.289, 19.15], [4.458, 3.039, 22.669], [9.016, 1.078, 22.669], [1.127, -0.273, 20.465], [5.059, 6.335, 19.003], [7.14, 4.413, 23.414], [6.357, 10.134, 21.513], [6.931, 5.268, 16.44], [10.095, 6.69, 22.632], [7.542, 7.403, 24.445], [6.266, 6.277, 23.493], [3.148, 7.85, 20.774], [10.21, 9.832, 22.378], [1.834, 3.212, 22.38], [2.31, 8.308, 24.333], [7.13, 1.854, 22.522], [0.404, 2.834, 14.962], [0.956, 6.583, 24.093], [2.053, 6.472, 22.395], [10.36, 1.438, 20.748], [6.382, 7.028, 20.477], [7.827, 3.121, 18.393], [2.222, 4.688, 24.403], [1.223, 3.128, 20.405], [7.942, 6.53, 19.187], [1.737, 1.066, 16.796], [0.843, 2.734, 16.936], [2.649, 4.788, 20.558], [9.049, 4.9, 22.634], [4.207, 0.729, 15.117], [8.98, 4.739, 19.18], [10.48, 6.317, 18.899], [1.447, 6.596, 20.439], [3.353, 4.833, 22.694], [0.841, 3.045, 24.074], [2.856, 10.153, 19.012], [8.712, 8.2, 23.04], [10.225, 1.08, 24.362], [3.756, 4.774, 18.778], [10.464, 4.802, 20.837], [8.2, 9.997, 17.884], [7.709, 9.993, 23.038], [6.222, 3.094, 17.201], [10.246, 4.871, 24.414], [10.376, 3.133, 18.812], [5.726, 8.048, 22.256], [7.744, 6.506, 22.041], [6.876, 2.512, 15.44], [4.271, 6.424, 23.755], [4.637, 10.181, 22.941], [8.441, 4.888, 14.173], [5.273, 1.41, 17.68], [8.57, 6.351, 15.543], [5.022, 1.146, 20.868], [5.078, 3.428, 19.552], [1.017, 9.93, 23.968], [0.901, 6.341, 17.023], [2.976, 10.077, 16.268], [5.174, 6.14, 15.916], [6.462, 9.726, 15.667], [2.485, 3.336, 13.414], [4.423, 8.714, 16.816], [1.315, 8.702, 12.918], [9.371, 7.857, 17.038], [2.411, 1.415, 20.761], [4.883, 5.129, 14.254], [1.544, 8.73, 15.55], [3.999, 8.321, 18.854], [6.873, 7.683, 15.38], [2.536, 2.879, 18.764], [8.346, 2.917, 14.081], [4.593, 4.322, 16.978], [7.783, 0.711, 20.403], [0.4, 8.306, 20.315], [9.618, 5.133, 16.826], [2.483, 6.665, 18.565], [3.56, 10.162, 12.749], [9.804, 10.046, 16.483], [3.181, 5.37, 12.879]]}, "run_times": ["melt and quench of 2 cells with the learned potential PET-MAD, 64 runs (167 atoms): 2,156 to 4,934 s each on 4 vCPUs (AMD EPYC, Intel Xeon).", "r²SCAN relaxation, 125 runs (167 atoms): 555 to 2,486 s each on 16 vCPUs (AMD EPYC, Intel Xeon).", "HSE06 single point, 4 runs (167 atoms): 668 to 1,699 s each on 16 vCPUs (AMD EPYC, Intel Xeon)."]}